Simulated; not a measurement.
{"formula": "SrLaO", "space_group": "C2/m", "property": "magnetic moments under pressure", "method": {"name": "r²SCAN+rVV10, from cells of slightly less and more volume with the shape and atoms relaxed, at 0 K", "program": "dft", "known_error": "In our tests of r²SCAN on three strongly magnetic metals, the net moment's fall with pressure was within 12% of the measured one in two of them, but three times too small in YFe₂, and in 29 crystals whose d ln m/d ln V was 1 or more, another meta-GGA found no magnetic order in half, and typically differed by a factor of two in the rest."}, "notes": ["The remaining notes are on the crystal's structure and ground state.", "Without a U, r²SCAN+rVV10 can turn an insulating oxide or halide with moments into a metal.", "r²SCAN+rVV10 can give a metal moments that are too large, or that the real one lacks, and can choose the wrong order."], "caution": "Some of these results are doubtful; see the notes after them.", "structure": {"cell": {"a": 26.379, "b": 4.157, "c": 8.178, "beta": 92.16}, "sites": [["Sr", "4i", 0.0631, 0, 0.35], ["Sr", "4i", 0.4285, 0, 0.1452], ["La", "4i", 0.2051, 0, 0.1171], ["La", "4i", 0.206, 0, 0.622], ["O", "4i", 0.2515, 0, 0.8754], ["O", "4i", 0.2497, 0, 0.3747]], "relaxed_in": "r²SCAN+rVV10", "starting_structure": "a calculated one from the Alexandria database"}, "values": {"log_moment_slope_with_log_volume": -0.3, "hydrostatic_bulk_modulus_GPa": 23.2}, "ground_state": {"method": "r²SCAN+rVV10", "program": "dft", "energy_above_hull_meV_per_atom": 55, "magnetic_order": "ferrimagnetic", "kind_of_order_is_decided_in_this_method": false}, "notes_on_the_results": {"notes": ["With 2% less and more volume (steps of 0.02 in ln V), and the shape and atoms relaxed, in the same magnetic order, the pressure changes by +0.48 and −0.45 GPa, which is a bulk modulus of 23.2 GPa. Each 1% of volume changes a by 0.43%, b by 0.31% and c by 0.26%, and the angles too.", "The integral of the spin density's size, which is 0.37 μB per atom, changes by +0.58% when squeezed and by −0.62% when stretched, so d ln m/d ln V is −0.30. The net moment changes by −0.002 and 0.000 μB per formula unit.", "Its elastic constants didn't settle whether the structure is mechanically stable, and these results are for it with its symmetry kept.", "The remaining notes are on the crystal's structure and ground state.", "The magnetic order is undecided, since a rougher run with opposed spins, which are slight within the atomic spheres, ended near or below parallel spins and wasn't followed up."]}, "run_times": {"this_property": ["r²SCAN+rVV10 relaxation in a fixed cell, 7 runs (12 atoms, 225 k-points, spin-polarised): from 82 s (1 step) to 3.0 min (5 steps) on 16 vCPUs (AMD EPYC), summing to 15 min."]}}